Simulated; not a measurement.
{"formula": "ZrCoSb", "space_group": "F-43m", "property": "orbital make-up of the electronic states", "method": {"name": "r²SCAN, with Löwdin's projections of the states", "program": "our DFT code", "known_error": "In our tests on 61 crystals, our DFT code and VASP agreed within 0.05 eV on a centre and 1 point on a share nine times in ten, but another choice of orbitals often changes a share by 10 to 60% of itself, and typically moves a centre by 0.1 eV, or by 0.3 for an early metal's d and 0.7 for a metal's p."}, "notes": ["Our DFT code projects the states on free atoms' orbitals, made orthogonal by Löwdin's method, and our own script averages over energy, so counts and shares are approximate.", "A shell's centre is the mean energy of the middle 80% of its filled states, over all its element's atoms, and its marks are the means around their 10% and 90% points. Its count includes its share of the bonds, so a formally empty shell has one too.", "Energies are from the valence-band top, and states are counted down to −12 eV, or −17 for Zr 4d, Sb 5s and Sb 5p. A shell may have gaps between its marks, so its centre is a mean and needn't be a level. Weight in a distant band can pull a mark far out, and the centre too.", "The shares of the highest filled and the lowest empty state are means over any states that are degenerate with them. Those within 0.3 eV can differ, since a flatter band nearby can outweigh that state.", "The rest of the states lies in shells that aren't named, such as most elements' outer s, or in no orbital, as between the atoms. Most metals' empty p shells aren't projected on, so their neighbours' counts and shares take in part of that weight.", "These states are calculated without spin–orbit coupling, which would split Sb 5p.", "The remaining notes are on the crystal's structure and ground state.", "The gap in r²SCAN is typically 20 to 30% too narrow, by our tests."], "structure": {"cell": {"a": 6.065}, "sites": [["Zr", "4a", 0, 0, 0], ["Co", "4c", 0.25, 0.25, 0.25], ["Sb", "4b", 0.5, 0.5, 0.5]], "relaxed_in": "r²SCAN", "starting_structure": "a calculated one from the Open Quantum Materials Database"}, "values": {"filled_shells": {"Zr 4d": {"electrons_per_atom": 3.2, "centre_eV": -1.9, "lower_mark_eV": -5.7, "upper_mark_eV": -0.4}, "Co 3d": {"electrons_per_atom": 8.1, "centre_eV": -1.1, "lower_mark_eV": -2.7, "upper_mark_eV": -0.4}, "Sb 5s": {"electrons_per_atom": 1.5, "centre_eV": -9.82, "lower_mark_eV": -10.5, "upper_mark_eV": -7.7}, "Sb 5p": {"electrons_per_atom": 3.7, "centre_eV": -3.29, "lower_mark_eV": -4.9, "upper_mark_eV": -0.9}}, "shares_within_0.3_eV_of_the_valence_band_top_percent": {"Co 3d": 55, "Zr 4d": 28, "Sb 5p": 10, "the rest": 6}, "shares_within_0.3_eV_of_the_conduction_band_bottom_percent": {"Co 3d": 53, "Zr 4d": 33, "Sb 5p": 11, "the rest": 3}, "shares_of_the_highest_filled_state_percent": {"Co 3d": 69, "Zr 4d": 15, "Sb 5p": 9, "the rest": 7}, "shares_of_the_lowest_empty_state_percent": {"Co 3d": 60, "Zr 4d": 29, "Sb 5p": 10, "the rest": 2}}, "ground_state": {"method": "r²SCAN", "program": "our DFT code", "energy_above_hull_meV_per_atom": 0, "magnetic_order": "none"}, "run_times": {"this_property": ["Our DFT code, r²SCAN single point with density of states (3 atoms, 7×7×7 k-mesh, 16×16×16 k-mesh for the density of states): 9 s on 4 vCPUs (AMD EPYC)."]}}